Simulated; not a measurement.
{"film": "amorphous In–Ga–Zn oxide (In:Ga:Zn = 2:1:2)", "defect": "one added H", "method": "Plane-wave PAW DFT in VASP 6.6.1, with the potentials In_d, Ga_d_GW, Zn, O and H, at 450 eV, in a periodic amorphous cell of about 72 metal atoms, made self-consistent at the one k-point (¼, ¼, ¼). Each run begins with a rough one in PBEsol, which in a charged cell gives a BRMIX warning, as it starts from neutral atoms. Every run is a single point at a structure that r²SCAN relaxed in our DFT code, in a cell that a learned potential had quenched. A defect's structure is a minimum from a search about one site. It needn't be the lowest there, nor its charge the stable one. The cell has one defect for about 100 O, and a uniform background cancels any charge. Its O are matched to the perfect film's by the least movement, which also names any vacant site, and a distance from the defect is from the nearest of that site and its H. r²SCAN and LAK are meta-GGAs, and HSE06 is a screened hybrid. A shift is a core electron's binding energy, as XPS sees it, less its element's mean in the perfect cell. An initial-state shift has no hole, and is that of the depth of r²SCAN's 1s level, for the metals too. A shift with the hole comes from the cost in total energy of taking an electron from one atom's O 1s, In 3d, Ga 2p or Zn 2p shell and out of the cell, while the valence electrons relax, without spin, and the atoms and the other core electrons are held. That cost less the 1s level's depth is set against its mean over eight O, or two atoms of that metal, drawn at random from the perfect cell, and the difference is added to the initial-state shift. A defect's cell is aligned with the perfect one on the levels of the half of the atoms that lie furthest from the defect. The atoms described are any hydroxyl's O, the nearest metal to any H on metal and, where electrons are trapped, the nearby metal or pair of metals whose spheres gain most s electrons in r²SCAN. Beside an H, those must also match the metals that hold the electrons in our DFT code. If that leaves no O or no metal, the most changed one is added, which is that within 4 Å whose 1s level the defect moves most, up or down. In, Ga and Zn count as bonded to O within 2.65, 2.35 and 2.5 Å, and to H within 2.45, 2.2 and 2.25, and H to O within 1.3.", "film's_making": "The film is modelled by 7 cubic, periodic and stoichiometric cells of 161 atoms, with no surface and no hydrogen of their own. A learned potential cooled each from a melt, at 10 K/ps from 1,900 to 700 K, at no pressure. 1 more of this film's cells was dropped for beginning to crystallise. r²SCAN relaxed the cells to zero pressure, though a cube keeps a shear stress of about 1 GPa, and aged them: it put a vacancy (neutral, and +2) or a proton at each O, or a hydride beside each metal atom, relaxed, undid that and relaxed again, and kept any form that was over 0.04 eV lower with no O–O or metal–metal bond. A wider search can still find lower ones. A sputtered or ALD film isn't made so, and its structure may differ.", "known_errors": "An initial-state shift can have the wrong sign beside a defect: in our first 450 or so defects, r²SCAN's hole added 0.4 to 1.0 eV at a hydroxyl, and took 0.3 to 1.0 eV from a metal with trapped electrons, 0.2 ± 0.1 from a hydride's metal and 0.1 ± 0.2 from an O beside a vacancy. Beside a charged defect that was alone, with no free carriers, the shifts would be roughly 0.2 eV higher for each positive charge and lower for each negative one, which can be 100% of them, and that isn't added. The few drawn atoms leave the zero of the shifts with a hole unsure by about 0.04 eV, or 8% of a shift of 0.5 eV. In five defects' cells, a cutoff of 600 eV or four k-points moved r²SCAN's shifts by at most 0.01 eV, or 2% of their mean size. Between gases, such shifts were within about 5% of those of PySCF with all electrons, though each metal had only two or three gases. No larger cell was tried, and no second code has repeated a film.", "lab_check": "Against hydroxyls' measured O 1s shifts in eight crystalline hydroxides and oxyhydroxides, r²SCAN's were 14% (0.16 eV) off on average, mostly too small, which passes our bar of 25%. LAK's and HSE06's were 12% off. In amorphous InGaZnO₄, ZnGa₂O₄ and ZnAl₂O₄, seven separations of O 1s from a metal's line, less the same in that metal's own oxide, were 92% (0.23 eV) off in r²SCAN, which misses that bar, though the sources themselves scatter by 0.1 to 0.3 eV. The shifts of metal–metal bonds in GaSe and InSe had the right sign and were 33% too small, but are too few for a test. No shift at a vacancy or a hydride was checked.", "series": "XPS shifts: added H atoms in amorphous In–Ga–Zn oxide (In:Ga:Zn = 2:1:2)", "cell": {"name": "cell 4, site 93", "atoms_with_no_defect": "In28 Ga14 Zn28 O91", "side_Å": 12.72, "film's_density_g/cm³": 6.03}, "charge": "+1", "hydrogen_is": "a hydroxyl", "atoms_within_4_Å_of_the_defect_or_described_below,_by_their_numbers_in_this_cell,_xyz_in_Å": "H 161: 0.00 0.00 0.00; O 93: -0.42 -0.14 0.87; O 141: -0.38 0.23 -1.92; Zn 68: -1.09 1.80 1.12; Zn 43: 0.87 -0.72 2.18; O 70: 1.34 2.14 -0.40; In 19: -1.23 -2.41 0.54; O 108: -2.53 -1.27 -0.55; Ga 31: -2.13 -0.35 -2.04; O 77: 2.63 -0.67 1.21; In 16: -0.06 2.37 -2.01; O 119: -1.51 3.03 -0.56; In 13: 3.30 -0.66 -0.78; In 22: 0.55 -1.05 -3.30; O 75: 0.44 -3.53 0.26; O 147: -0.02 2.83 2.33; Zn 63: 1.59 3.17 1.14; O 85: -2.98 1.76 1.49; O 81: -1.69 -2.45 2.61; O 100: 1.45 0.38 3.67; Zn 46: 1.46 -3.38 -1.47", "about_this_form": ["A wider search in r²SCAN has since found a lower form at this site and charge."], "atoms": [{"line": "O 1s of atom 93", "is": "a hydroxyl's O", "neighbours_(and_how_many_O_each_metal_has)": "Zn at 1.93 Å (4 O), Zn at 2.07 Å (4 O), In at 2.43 Å (5 O); H at 0.979 Å", "from_the_defect_Å": 0.98, "in_the_perfect_film": "Zn at 1.85 Å (4 O), Zn at 1.90 Å (4 O), In at 2.11 Å (5 O)", "moved_from_there_Å": 0.26, "initial-state_shift_in_r²SCAN_eV": 1.07, "of_which_the_change_from_the_perfect_film_eV": 1.84, "shift_with_the_hole_eV": {"r²SCAN": 1.82, "LAK": 1.94, "HSE06": 1.86}}, {"line": "In 3d of atom 19", "is": "the most changed metal within 4 Å", "neighbours": "O at 2.03, 2.05, 2.12, 2.23 and 2.43 Å; nearest metal Zn at 3.15 Å", "from_the_defect_Å": 2.76, "in_the_perfect_film": "O at 2.06, 2.07, 2.11, 2.14 and 2.34 Å; nearest metal Zn at 3.00 Å", "moved_from_there_Å": 0.2, "initial-state_shift_in_r²SCAN_eV": 0.46, "of_which_the_change_from_the_perfect_film_eV": 0.57, "shift_with_the_hole_eV": {"r²SCAN": 0.43, "LAK": 0.45, "HSE06": 0.43}}], "other_atoms_within_4_Å": {"columns": "the atom (and its neighbours), its distance from the defect in Å, its initial-state shift in r²SCAN, and the change in that from the perfect film, in eV", "rows": ["O 141 (In2Ga) 1.97 0.36 0.32", "Zn 68 (4 O) 2.38 0.09 0.30", "Zn 43 (4 O) 2.45 -0.05 0.50", "O 70 (InZn2) 2.55 -0.47 0.11", "O 108 (In2Ga) 2.89 0.10 0.27", "Ga 31 (4 O) 2.97 0.10 0.20", "O 77 (In3Zn) 2.98 -0.07 0.09", "In 16 (6 O) 3.11 0.01 0.14", "O 119 (In2Zn2) 3.43 0.13 0.20", "In 13 (5 O) 3.46 0.18 -0.02", "In 22 (4 O) 3.50 0.24 0.08", "O 75 (In2Zn) 3.57 -0.17 0.21", "O 147 (InGaZn2) 3.67 0.06 0.03", "Zn 63 (4 O) 3.73 0.32 0.04", "O 85 (InZn3) 3.77 -0.05 0.08", "O 81 (In2GaZn) 3.96 0.43 0.19", "O 100 (In3Zn) 3.97 0.11 0.08", "Zn 46 (4 O) 3.97 -0.21 0.06"]}, "initial-state_shifts_in_r²SCAN_of_the_cell's_90_O_other_than_a_hydroxyl's": {"mean_change_from_the_perfect_film_of_the_10_within_4_Å_eV": 0.16, "greatest_eV": {"here": 0.89, "at_the_same_sites_in_the_perfect_film": 0.84}, "number_over_+0.8_eV": {"here": 3, "at_the_same_sites_in_the_perfect_film": 3}}, "rough_addition_to_the_shifts_beside_the_defect_if_it_were_alone,_with_no_background_or_free_carriers,_as_a_point_charge_in_the_film's_calculated_static_permittivity_eV": 0.2, "mean_seconds_for_one_hole_on_16_vCPUs,_with_the_last_two_starting_from_r²SCAN's_orbitals": {"the start in PBEsol": 273, "r²SCAN": 430, "LAK": 497, "HSE06": 2700}, "run_times": ["r²SCAN ground state, with core levels and field gradients, in VASP, 2 runs (161 to 162 atoms): 651 to 863 s each on 16 vCPUs (Intel Xeon).", "single points with a core hole in r²SCAN, then LAK, then HSE06, in VASP, 2 runs (162 atoms): 3,588 to 4,216 s each on 16 vCPUs (AMD EPYC, Intel Xeon).", "LAK ground state, with core levels and field gradients, in VASP (162 atoms): 744 s on 16 vCPUs (Intel Xeon).", "HSE06 ground state, with core levels and field gradients, in VASP (162 atoms): 2,359 s on 16 vCPUs (Intel Xeon)."]}